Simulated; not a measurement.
{"formula": "LiVOsSi", "space_group": "F-43m", "property": "Bader charges", "method": {"name": "r²SCAN, with Bader's analysis of the density", "program": "our DFT code", "known_error": "In our tests on over 100 crystals, our DFT code's and VASP's mean charges of an element differed by 0.01 e in the median, and by about 0.3 e at most, in perchlorates, where our DFT code's match a calculation with all the electrons."}, "notes": ["A Bader charge is not an oxidation state: in a salt it's usually smaller, and in an alloy it also counts how the atoms share the space.", "Our own script averages the atoms' charges, and gives any maximum of the density on a bond between two like atoms of a non-metal or metalloid to those atoms.", "The values leave out spin–orbit coupling.", "The remaining notes are on the crystal's structure and ground state.", "In an intermetallic compound, boride, carbide or silicide of a transition metal, the gap in r²SCAN can be too wide as well as too narrow."], "structure": {"cell": {"a": 5.847}, "sites": [["Li", "4a", 0, 0, 0], ["V", "4c", 0.25, 0.25, 0.25], ["Os", "4b", 0.5, 0.5, 0.5], ["Si", "4d", 0.75, 0.75, 0.75]], "relaxed_in": "r²SCAN", "starting_structure": "a calculated one from the Open Quantum Materials Database"}, "values": {"mean_charges_e": {"Li": 0.83, "V": 1.05, "Os": -1.87, "Si": -0.01}, "mean_basin_volumes_Å3": {"Li": 2.8, "V": 10.2, "Os": 22.6, "Si": 14.4}}, "ground_state": {"method": "r²SCAN", "program": "our DFT code", "energy_above_hull_meV_per_atom": 0, "magnetic_order": "none"}, "run_times": {"this_property": ["Our DFT code, r²SCAN single point with Bader charges (4 atoms, 9×9×9 k-mesh): 9 s on 4 vCPUs (Intel Xeon)."]}}